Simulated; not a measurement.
{"formula": "CsV3O6(TeO3)2", "space_group": "P6_3", "property": "band gap", "method": {"name": "HSE06, without phonons or spin–orbit coupling, but for the values that name the coupling", "program": "dft"}, "notes": ["The change that spin–orbit coupling makes to the gap is from HSE06 made self-consistent with it."], "structure": {"cell": {"a": 7.199, "c": 11.6}, "sites": [["Cs", "2b", "1/3", "2/3", 0.0046], ["V", "6c", 0.1241, 0.3342, 0.6791], ["Te", "2a", 0, 0, 0.4135], ["Te", "2b", "1/3", "2/3", 0.4374], ["O", "6c", 0.0824, 0.5377, 0.6991], ["O", "6c", 0.1174, 0.8688, 0.1482], ["O", "6c", 0.1213, 0.8576, 0.8324], ["O", "6c", 0.1902, 0.7882, 0.5138]], "relaxed_in": "r²SCAN", "starting_structure": "a calculated one from the Materials Project"}, "values": {"band_gap_eV": 4.13, "gap_type": "direct", "valence_top_at": "M", "conduction_bottom_at": "M", "least_direct_gap_eV": 4.13, "band_gap_with_spin_orbit_eV": 4.11, "least_direct_gap_with_spin_orbit_eV": 4.11}, "ground_state": {"method": "r²SCAN", "program": "dft", "energy_above_hull_meV_per_atom": 4, "band_gap_eV": 2.93, "band_gap_with_spin_orbit_eV": 2.91, "magnetic_order": "none"}, "notes_on_the_results": {"on_the_method": {"known_error": "In our tests on 35 oxides of early transition metals to which it gave over 4 eV, HSE06's gap was always wider than the measured one, mostly an edge of absorption, by 1.0 eV on average."}}, "run_times": {"this_property": ["HSE06 single point with band energies, 2 runs (36 atoms): 59 s (18 k-points, bands at 2 k-points) and 2.1 min (32 k-points, bands at 4 k-points) on 16 vCPUs (AMD EPYC).", "HSE06+SOC single point with band energies (36 atoms, 18 k-points, bands at 2 k-points): 4.8 min on 32 vCPUs (AMD EPYC).", "Together these used 3.4 vCPU-hours."]}}